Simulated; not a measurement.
{"formula": "CuMg2InSe4", "space_group": "Cm", "property": "electric field gradients and quadrupole couplings", "method": {"name": "r²SCAN+rVV10", "program": "dft", "known_error": "In our tests on 74 crystals, 83 quadrupole couplings of various elements lay typically 10% from the measured ones, and within 25% four times in five, though small ones can be far off."}, "notes": ["The gradients are for atoms at rest. Vzz is the tensor's principal value of largest size. A coupling is the size of eQVzz/h, for the isotope's tabulated quadrupole moment Q (Stone, IAEA, INDC(NDS)-0833, 2021). A site's number counts its element's sites in the structure's order.", "Spin–orbit coupling is left out, which can move the gradients at and beside In. In our tests it moved some heavy elements' by next to nothing, and Bi's in Bi₂Se₃ by over half.", "The remaining notes are on the crystal's structure and ground state.", "r²SCAN+rVV10 puts Cu's and Ag's filled d levels too high, so such a compound's gap is typically 0.6 to 1.1 eV too narrow, and can close."], "caution": "Some of these results are doubtful; see the notes after them.", "values": {"sites": {"Cu": {"Vzz_1e21_V_per_m2": 3.6, "asymmetry": 0.45, "Vzz_axis": "towards a neighbouring Se", "isotope": "63Cu", "quadrupole_coupling_size_MHz": 19.1, "highest_NQR_line_MHz": 9.89}, "Mg1": {"Vzz_1e21_V_per_m2": -0.69, "asymmetry": 0.46, "isotope": "25Mg", "quadrupole_coupling_size_MHz": 3.32, "highest_NQR_line_MHz": 0.959}, "Mg2": {"Vzz_1e21_V_per_m2": -0.83, "asymmetry": 0.96, "isotope": "25Mg", "quadrupole_coupling_size_MHz": 4.0, "highest_NQR_line_MHz": 1.07}, "In": {"Vzz_1e21_V_per_m2": -6.24, "asymmetry": 0.0, "isotope": "115In", "quadrupole_coupling_size_MHz": 117, "highest_NQR_line_MHz": 19.4}, "Se1": {"Vzz_1e21_V_per_m2": 3.69, "asymmetry": 0.02}, "Se2": {"Vzz_1e21_V_per_m2": 20.4, "asymmetry": 0.2}, "Se3": {"Vzz_1e21_V_per_m2": 15.4, "asymmetry": 0.04}, "Se4": {"Vzz_1e21_V_per_m2": -17.6, "asymmetry": 0.45}}}, "structure": {"cell": {"a": 15.263, "b": 4.158, "c": 7.186, "beta": 118.16}, "sites": [["Cu", "2a", 0, 0, 0], ["Mg", "2a", 0.247, 0, 0.587], ["Mg", "2a", 0.743, 0, 0.0988], ["In", "2a", 0.4896, 0, 0.5177], ["Se", "2a", 0.1809, 0, 0.194], ["Se", "2a", 0.4372, 0, 0.809], ["Se", "2a", 0.6842, 0, 0.6994], ["Se", "2a", 0.9367, 0, 0.2609]], "relaxed_in": "r²SCAN+rVV10", "starting_structure": "a calculated one, made by putting other elements into a structure from the Materials Project or the Crystallography Open Database and relaxing it with the learned potential PET-OMat"}, "ground_state": {"method": "r²SCAN+rVV10", "program": "dft", "energy_above_hull_meV_per_atom": 45, "magnetic_order": "none"}, "notes_on_the_results": {"notes": ["By Löwdin's projections, Cu's d orbitals hold 9.85 electrons, and dxy + dx²−y² − (dxz + dyz)/2 − dz² is +0.02, with z along the axis of Vzz. These counts move charge from anions to cations, so they compare only between sites with like neighbours, and to about 0.03 electron. A positive imbalance makes Vzz more positive, but uneven p orbitals, which aren't counted, often outweigh it.", "Where the asymmetry is near 1, Vzz's sign and axis say little."]}, "run_times": {"this_property": ["r²SCAN+rVV10 single point with electric field gradients (8 atoms, 192 k-points): 38 s on 4 vCPUs (AMD EPYC).", "r²SCAN+rVV10 single point (8 atoms, 192 k-points): 50 s on 4 vCPUs (AMD EPYC).", "Together these used 5.9 vCPU-minutes."]}}